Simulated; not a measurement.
{"film": "amorphous In–Ga–Zn oxide (In:Ga:Zn = 1:1:2)", "defect": "one added H", "method": "Plane-wave PAW DFT in VASP 6.6.1, with the potentials In_d, Ga_d_GW, Zn, O and H, at 450 eV, in a periodic amorphous cell of about 72 metal atoms, made self-consistent at the one k-point (¼, ¼, ¼). Each run begins with a rough one in PBEsol, which in a charged cell gives a BRMIX warning, as it starts from neutral atoms. Every run is a single point at a structure that r²SCAN relaxed in our DFT code, in a cell that a learned potential had quenched. A defect's structure is a minimum from a search about one site. It needn't be the lowest there, nor its charge the stable one. The cell has one defect for about 100 O, and a uniform background cancels any charge. Its O are matched to the perfect film's by the least movement, which also names any vacant site, and a distance from the defect is from the nearest of that site and its H. r²SCAN and LAK are meta-GGAs, and HSE06 is a screened hybrid. A quadrupole coupling, as NMR sees it, is C_Q = eQV_zz/h, where V_zz is the largest principal value in size of the electric field gradient at the nucleus, with the atoms at rest and no spin. η is that tensor's asymmetry, from 0 to 1, and near 1 the sign of C_Q means little. Q is 2.85783 for ²H, −25.58 for ¹⁷O, 772 for ¹¹⁵In, 107 for ⁷¹Ga and 122 for ⁶⁷Zn, in mb (Pyykkö, Mol. Phys. 116, 1328, 2018), the last good to 8%. The cores are frozen, so their polarisation is left out. The atoms described are any H, any hydroxyl's O, the nearest metal to any H on metal and, where electrons are trapped, the nearby metal or pair of metals whose spheres gain most s electrons in r²SCAN. Beside an H, those must also match the metals that hold the electrons in our DFT code. If that leaves no O or no metal, the most changed one is added, which is that within 4 Å whose 1s level the defect moves most, up or down. In, Ga and Zn count as bonded to O within 2.65, 2.35 and 2.5 Å, and to H within 2.45, 2.2 and 2.25, and H to O within 1.3.", "film's_making": "The film is modelled by 8 cubic, periodic and stoichiometric cells of 162 atoms, with no surface and no hydrogen of their own. A learned potential cooled each from a melt, at 30 K/ps from 1,900 to 700 K, at no pressure. Most compositions were cooled more slowly, but those like this one then tend to crystallise. r²SCAN relaxed the cells to zero pressure, though a cube keeps a shear stress of about 1 GPa, and aged them: it put a vacancy (neutral, and +2) or a proton at each O, or a hydride beside each metal atom, relaxed, undid that and relaxed again, and kept any form that was over 0.04 eV lower with no O–O or metal–metal bond. A wider search can still find lower ones. A sputtered or ALD film isn't made so, and its structure may differ.", "known_errors": "Against PySCF's r²SCAN with all electrons in 11 small molecules, the gradients at In, Ga and Zn were on average 10 to 12% too small with the usual potentials, and 2 to 4% with semicore ones, which free the next s and p shells. With either they were about 4% too small at O, and 3% too large at H. In four cells of amorphous InGaZnO₄, semicore potentials raised In's by 10%, Ga's by 9% and Zn's by 4%. No value here is corrected for that. In five defects' cells with the usual potentials, a cutoff of 600 eV or four k-points moved an element's in r²SCAN by under 1% on average. No larger cell was tried, and no second code has repeated a film.", "lab_check": "Against seven measured couplings of Zn, Ga and O in crystalline oxides and hydroxides, r²SCAN's median miss was 20%, which misses our bar of 15%, LAK's 20% and HSE06's 18%. r²SCAN's were 20 to 26% too small at three Ga, 43% at the one Zn, and up to 17% too large at three O. With semicore potentials, which we tried afterwards, its median miss was 18%. We found none at In or H, or in a film.", "series": "Quadrupole couplings: added H atoms in amorphous In–Ga–Zn oxide (In:Ga:Zn = 1:1:2)", "cell": {"name": "cell 1, site 132, from a later search", "atoms_with_no_defect": "In18 Ga18 Zn36 O90", "side_Å": 12.81, "film's_density_g/cm³": 5.67}, "charge": "+1", "hydrogen_is": "a hydroxyl", "atoms_within_4_Å_of_the_defect_or_described_below,_by_their_numbers_in_this_cell,_xyz_in_Å": "H 162: 0.00 0.00 0.00; O 74: -0.13 -0.79 -0.64; O 78: 0.07 1.24 0.88; Zn 68: 0.16 2.28 -0.73; Zn 64: 1.04 -2.16 0.23; Zn 51: 0.64 -0.34 -2.39; In 10: -2.16 -1.55 0.08; Zn 70: -1.67 1.37 1.77; O 123: 1.72 1.34 -1.76; O 132: 2.74 -0.89 0.24; O 95: 0.90 -1.75 2.19; O 86: -2.04 -0.56 2.11; Ga 18: 2.93 0.77 -0.43; In 3: 1.54 1.60 2.31; O 150: -3.05 -0.10 -1.11; O 102: -0.77 -3.15 0.40; O 97: -1.38 2.27 -2.05; Zn 69: -0.39 -0.77 3.31; O 94: -1.09 -0.23 -3.50; O 113: 2.99 2.03 0.87; O 120: -2.71 2.53 0.69", "about_this_form": ["The film doesn't go back once this defect is undone, so its changes include a lasting rearrangement."], "nuclei": [{"nucleus": "²H of atom 162", "is": "a hydroxyl's H", "neighbours_(and_how_many_O_each_metal_has)": "nearest O at 1.020 and 1.52 Å; its O has Zn at 1.96 Å (4 O), Zn at 2.00 Å (5 O), In at 2.29 Å (6 O)", "C_Q_MHz": {"r²SCAN": 0.148, "LAK": 0.143, "HSE06": 0.147}, "η": {"r²SCAN": 0.06, "LAK": 0.06, "HSE06": 0.06}}, {"nucleus": "¹⁷O of atom 74", "is": "a hydroxyl's O", "neighbours_(and_how_many_O_each_metal_has)": "Zn at 1.96 Å (4 O), Zn at 2.00 Å (5 O), In at 2.29 Å (6 O); H at 1.020 Å", "from_the_defect_Å": 1.02, "in_the_perfect_film": "Zn at 1.85 Å (3 O), Zn at 2.01 Å (4 O), Zn at 2.02 Å (4 O), In at 2.24 Å (6 O)", "moved_from_there_Å": 0.34, "in_the_perfect_film_in_r²SCAN": {"C_Q_MHz": -2.38, "η": 0.94}, "C_Q_MHz": {"r²SCAN": -3.41, "LAK": -3.74, "HSE06": -3.4}, "η": {"r²SCAN": 0.72, "LAK": 0.63, "HSE06": 0.76}}, {"nucleus": "⁶⁷Zn of atom 51", "is": "the most changed metal within 4 Å", "neighbours": "O at 1.92, 1.96, 2.06 and 2.09 Å; nearest metal Zn at 2.95 Å", "from_the_defect_Å": 2.49, "in_the_perfect_film": "O at 1.84, 1.85 and 2.03 Å; nearest metal Zn at 2.96 Å", "moved_from_there_Å": 0.7, "in_the_perfect_film_in_r²SCAN": {"C_Q_MHz": 46.9, "η": 0.99}, "C_Q_MHz": {"r²SCAN": -21.2, "LAK": -21.4, "HSE06": -21.9}, "η": {"r²SCAN": 0.69, "LAK": 0.7, "HSE06": 0.65}}], "other_atoms_within_4_Å": {"columns": "the atom (and its neighbours), its distance from the defect in Å, C_Q in MHz in the perfect film in r²SCAN, the same here in r²SCAN, LAK and HSE06, and η here in r²SCAN", "rows": ["O 78 (InZn2, was InZn3) 1.52 -1.66 2.77 2.50 2.94 0.68", "Zn 68 (4 O) 2.40 -10.7 -19.6 -19.9 -20.4 0.24", "Zn 64 (5 O, was 4 O) 2.41 22.1 -8.8 -9.1 -9.1 0.75", "In 10 (6 O) 2.66 -228 -250 -248 -264 0.52", "Zn 70 (4 O) 2.80 15.9 -15.7 -15.9 -16.3 0.92", "O 123 (InGaZn2, was InGaZn) 2.80 4.96 2.06 1.99 2.14 0.89", "O 132 (InGa2Zn, was Ga2Zn) 2.90 4.39 -3.04 -2.84 -3.20 0.93", "O 95 (InZn3, was In2Zn2) 2.94 -1.89 3.79 3.54 3.98 0.43", "O 86 (InGaZn2) 2.99 1.59 -1.46 1.37 1.58 0.99", "Ga 18 (4 O) 3.06 15.8 14.6 14.6 15.2 0.64", "In 3 (5 O, was 6 O) 3.21 173 132 131 138 0.13", "O 150 (In3) 3.25 5.81 6.23 5.74 6.52 0.11", "O 102 (InGaZn2) 3.27 2.39 3.42 3.27 3.54 0.37", "O 97 (InZn3) 3.36 -2.36 -2.08 -1.98 -2.22 0.66", "Zn 69 (4 O) 3.42 -13.3 -15.6 -15.9 -16.3 0.45", "O 94 (In2Zn2) 3.67 -2.06 -3.12 -2.99 -3.25 0.38", "O 113 (InGaZn) 3.72 5.40 4.88 4.42 5.14 0.12", "O 120 (InZn2, was In2Zn) 3.78 3.68 4.33 4.02 4.56 0.81"]}, "run_times": ["r²SCAN ground state, with core levels and field gradients, in VASP, 2 runs (162 to 163 atoms): 581 to 640 s each on 16 vCPUs (AMD EPYC, Intel Xeon).", "LAK ground state, with core levels and field gradients, in VASP (163 atoms): 1,320 s on 16 vCPUs (Intel Xeon).", "HSE06 ground state, with core levels and field gradients, in VASP (163 atoms): 2,886 s on 16 vCPUs (AMD EPYC)."]}